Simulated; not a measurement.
{"formula": "CuScO2", "space_group": "R-3m", "property": "barrier to an ion's migration", "of": {"ion": "Cu", "charge": 1, "mechanism": "interstitial", "path": "the easiest"}, "method": {"name": "r²SCAN in a supercell, on paths from nudged elastic bands in the learned potential PET-MAD", "program": "The DFT code, with UPET 0.3.1 and ASE 3.30 for the paths", "known_error": "For insulators' own interstitials we have compared only four barriers with measurements, and plain r²SCAN was 0.2 to 0.4 eV too low for F in three fluorites, and 0.06 for Ag in AgBr."}, "notes": ["The barrier is the least energy, above the lowest form of one isolated interstitial, at which the hops that were found join into an endless path. The energy to make the interstitial, its binding to other defects, and zero-point motion are left out.", "The supercell has 64 atoms and repeats every 9.3 Å, with the crystal's lattice held. The interstitial is made by adding Cu⁺, against a uniform background charge, so no polaron goes with it.", "The potential's own figures, the hops' lengths, the neighbours at the saddle and the size corrections come from structures that the learned potential PET-MAD relaxed and DFT didn't. The potential was trained on r²SCAN, and has no notion of charge.", "Each energy has its own size correction, for the strain between the defect and its periodic copies, which the potential finds in a cell of 256 atoms.", "The search follows a limited number of forms and hops, and can miss a lower path.", "Fixed settings of the search for hops, unless a run says otherwise: BFGS relaxes the defect's forms to 0.015 eV/Å or for 150 steps, whichever comes first. Each hop is first relaxed halfway along, in up to 5 of the roomiest ways past the atoms in between. Only hops that may bear on a barrier, and a few more, get a band, by one of those ways. Another way gets one only if its middle lies below that band's top, so a lower way can be missed. A band starts with 5 to 9 images between its ends, and has springs of 1 eV/Å² and the improved tangent. FIRE moves it to 0.3 eV/Å or for 25 steps, and then, with its top image climbing and looser limits for the others, to 0.04 eV/Å or for 80 steps. A band that passes a resting place is split there. A top image that hasn't settled is then moved on its own, by BFGS. A hop is given up if its ends relax to other places, if over 0.12 eV/Å is left on its top image, or if an atom jumps over 2.2 Å between images. In a larger cell BFGS relaxes each form and saddle to 0.01 eV/Å or for 110 steps, with a saddle kept from moving along its band. Any band still running 120 minutes into the search is stopped, and so is any relaxation at 180 minutes.", "Fixed settings of DFT's correction of a hop: it takes up to 10 quasi-Newton steps, which start from the potential's force constants and move no atom over 0.2 Å. They end once the next is predicted to change the energy by under 0.02 eV, or 0.06 after the last that is allowed, and that change is added. A saddle whose first forces reach 0.15 eV/Å (rms) is also tested by a step off it, if any step is left.", "The remaining notes are on the crystal's structure and ground state.", "r²SCAN binds monovalent Cu in oxides too weakly against divalent Cu and the metal, by about 0.1 eV for each Cu atom in our test against measurement. So it makes Cu₂O unstable against CuO and Cu, though the real one is stable.", "r²SCAN puts Cu's and Ag's filled d levels too high, so such a compound's gap is typically 0.8 to 1.5 eV too narrow, and can close."], "structure": {"cell": {"a": 3.216, "c": 17.031}, "sites": [["Cu", "3a", 0, 0, 0], ["Sc", "3b", 0, 0, 0.5], ["O", "6c", 0, 0, 0.107]], "relaxed_in": "r²SCAN", "starting_structure": "a measured one from the Crystallography Open Database"}, "values": {"barrier_eV": 0.27, "path_crosses_the_crystal": "in the ab plane", "hops_calculated_in_DFT": [{"between": "form A and form B", "atoms_move_by_Å": [1.19, 1.0], "saddle_above_the_lowest_form_eV": 0.27}, {"between": "form A and form A", "atoms_move_in_step": false, "atoms_move_by_Å": [4.96, 1.99], "saddle_above_the_lowest_form_eV": 0.32}, {"between": "form A and form B", "atoms_move_in_step": false, "atoms_move_by_Å": [2.64, 1.11], "saddle_above_the_lowest_form_eV": 0.32}, {"between": "form A and form A", "atoms_move_in_step": false, "atoms_move_by_Å": [3.77, 1.98], "saddle_above_the_lowest_form_eV": 0.32}, {"between": "form B and form B", "atoms_move_in_step": false, "atoms_move_by_Å": [3.28, 1.19, 1.11], "saddle_above_the_lowest_form_eV": 0.32}, {"between": "form B and form B", "atoms_move_in_step": false, "atoms_move_by_Å": [1.69, 1.19, 1.11], "saddle_above_the_lowest_form_eV": 0.32}, {"between": "form A and form A", "length_Å": 2.33, "saddle_above_the_lowest_form_eV": 0.32}], "energy_above_the_lowest_form_eV": {"form A": 0.0, "form B": 0.26}, "neighbours_of_the_ion_that_moves_farthest": {"at_the_limiting_saddle": "2 O at 1.97 to 2.04 Å and 3 Cu at 2.29 to 2.47 Å", "nearest_other_atom_there": "O at 2.99 Å", "nearest_O_there_had_they_not_moved": "2.03 to 2.13 Å", "nearest_O_when_it_is_on_its_lattice_site": "2 at 1.82 Å"}, "size_correction_in_the_barrier_eV": 0.0, "by_the_learned_potential_alone": {"barrier_eV": 0.29, "energies_along_the_limiting_hop_without_size_correction_eV": [0.0, 0.02, 0.07, 0.15, 0.24, 0.28, 0.28], "limiting_hop_bows_by_Å": 0.0}}, "ground_state": {"method": "r²SCAN", "program": "dft", "energy_above_hull_meV_per_atom": 12, "magnetic_order": "none"}, "notes_on_the_results": {"notes": ["As the potential relaxes it, without DFT, the interstitial can rest in several forms. Form A is at (0.67, 0.33, 0.04), with 3 O at 2.16 Å and 3 Sc at 2.89 Å. Form B, which is 0.28 eV higher, is a pair of Cu atoms 2.29 Å apart, in place of one on a site of Cu.", "For the lowest interstitial, the limiting saddle, the other form and 2 of the other saddles, DFT's energy is that of a structure which the potential relaxed and DFT didn't, since DFT's forces on it were already small.", "On the potential's interstitial and saddle, r²SCAN found forces of 0.07 eV/Å (rms), for which the change from relaxing, under 0.02 eV, was only estimated.", "Of 40 candidate hops, the potential has a finished band for 14. With no correction for the cell's size, it has the limiting hop's top at 0.28 eV. The lowest hops that this calculation left to the potential are one from form B to form B, in which the interstitial only turns in place, 2 atoms moving by 1.16 and 1.14 Å, with its top at 0.38 eV; one from form B to form B, in which 3 atoms move, but not in step, by 5.84, 1.19 and 1.11 Å, at 4.61 eV; one from form A to form B, in which 3 atoms move, but not in step, by 4.97, 2.26 and 1.11 Å, at 5.28 eV. Those with no finished band include one from form A to form B, in which 2 atoms move, by 5.39 and 1.11 Å, whose roughly relaxed middle lies at 0.59 eV.", "No barrier is given for all three directions, since the search in the learned potential failed to reach the saddle of a hop that may decide the barrier, and a second search, in PET-OMat, gave no sound path either.", "In the supercell the potential has 0.28 eV for the saddle that limits its own easiest path, and on the same structures, with no atom moved, a second potential, PET-OMat, has 0.14 eV."]}, "run_times": {"this_property": ["The learned potential PET-MAD, relaxations and nudged elastic bands for an interstitial's hops, then single points of the smaller cell in PET-OMat (65 atoms, at least 14 paths, minima and saddles relaxed again with 257 atoms): 2.1 h on 16 vCPUs (AMD EPYC).", "The learned potential PET-MAD, finite-difference Hessian to precondition DFT's steps, 9 runs (65 atoms): 39 to 52 s each on 4 vCPUs, summing to 6.7 min.", "r²SCAN single point, 13 runs (65 atoms, 1 k-point, charged cell): 15 to 26 s each on 4 vCPUs (AMD EPYC), summing to 4.3 min.", "Together these used 34 vCPU-hours."]}}